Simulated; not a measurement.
{"formula": "Rb3YNp2Te6", "space_group": "C2/m", "property": "Mössbauer parameters", "of": {"nucleus": "237Np"}, "method": {"name": "r²SCAN+rVV10", "program": "dft", "known_error": "In our tests its isomer shifts missed 6 measured ones by 6 mm/s on average, of a range of 92."}, "notes": ["The parameters are for atoms at rest. They are calculated with harder PAW data than usual. Velocities are for the γ ray of 59.54 keV. The coupling is eQVzz, for the ground level's tabulated quadrupole moment Q of +3886 mb (Stone, IAEA, INDC(NDS)-0833, 2021).", "The isomer shift is against NpAl₂, from the density at the nucleus by a straight line that is fitted to the measured shifts of 6 sites. So few sites, of which only one is in a metal, make the known error itself unsure. The one of Np(VI) was missed by 16 mm/s when it was left out of the fit. We haven't compared this nucleus's calculated couplings with measured ones.", "Spin–orbit coupling is left out, which can move the gradients at and beside Np and Te. In our tests it moved some heavy elements' by next to nothing, and Bi's in Bi₂Se₃ by over half.", "The gradients are those of the magnetic state, whose order, uneven filling of the orbitals or slight distortion can give a site a gradient or an asymmetry that the structure's symmetry forbids.", "The remaining notes are on the crystal's structure and ground state.", "A partly filled 5f shell has several states in r²SCAN, and a calculation can end in one that is up to 0.1 eV per atom above the lowest, with another gap and another ranking of the magnetic orders.", "The ground state's moments on neptunium are the spins alone, without the orbital moments that spin–orbit coupling brings. The real moments on neptunium, and their order, may be quite different, or they may vanish.", "With moments on an open 5f shell, the gap in r²SCAN+rVV10 was typically one to two thirds of HSE06's in our tests, both without spin–orbit coupling, which may narrow them.", "With spin–orbit coupling a gap in r²SCAN+rVV10 is usually too narrow, so it needn't be nearer the real one than the gap without.", "r²SCAN+rVV10 can choose the wrong magnetic order, or give one to a crystal that really has none."], "caution": "The crystal's structure or ground state is in some doubt; see the notes after the results.", "values": {"sites": {"Np": {"isomer_shift_mm_per_s": 25, "quadrupole_coupling_mm_per_s": null}}}, "structure": {"cell": {"a": 7.911, "b": 13.732, "c": 8.838, "beta": 107.47}, "sites": [["Rb", "2a", 0, 0, 0], ["Rb", "4g", 0, 0.3314, 0], ["Y", "2d", 0, 0.5, 0.5], ["Np", "4h", 0, 0.1662, 0.5], ["Te", "4i", 0.2411, 0, 0.7056], ["Te", "8j", 0.2316, 0.3365, 0.7047]], "relaxed_in": "r²SCAN+rVV10", "starting_structure": "a calculated one from the Alexandria database"}, "ground_state": {"method": "r²SCAN+rVV10", "program": "dft", "energy_above_hull_meV_per_atom": 2, "magnetic_order": "antiferromagnetic"}, "notes_on_the_results": {"notes": ["At Np the calculation gives a quadrupole coupling eQVzz of +8.08 mm/s, from Vzz = +4.13 at 47° to its shortest bond (to Te) and η = 0.86, with Vzz in 10²¹ V/m².", "No quadrupole coupling is given as a value, since the f shell may be partly filled, and this calculation can't be relied on for which of its orbitals are filled.", "No hyperfine field is given, since at Np it usually comes mostly from the 5f electrons' orbital moment, which needs spin–orbit coupling.", "The remaining notes are on the crystal's structure and ground state.", "In its magnetic order, a distortion strains the crystal by up to 0.3%, which is averaged out in the structure that is given.", "The ground state's band edges weren't searched for again with spin–orbit coupling, so its gap with that may be too wide."]}, "run_times": {"this_property": ["r²SCAN+rVV10 single point with electric field gradients (24 atoms, 72 k-points, spin-polarised, 800 eV cutoff): 20 min on 32 vCPUs (Intel Xeon)."]}}